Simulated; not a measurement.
{"formula": "SrMg2O3", "space_group": "Immm", "property": "Seebeck coefficient against doping and temperature", "of": {"carriers": "electrons"}, "method": {"name": "Boltzmann equation at a constant relaxation time, on r²SCAN's bands with spin–orbit coupling", "program": "The DFT code and BoltzTraP2 26.3.1", "known_error": "In our only tests with gaps over 1 eV in r²SCAN, on three oxides and TiCoSb, whose gaps reach 2.2 eV, it fell short of all 14 measured coefficients, typically by a third."}, "notes": ["BoltzTraP2 interpolated the bands from 197 k-points that symmetry leaves distinct, and misses further points near the edges by about 1 meV.", "Each mass is that of one parabolic band with as many electrons and the same conductivity or Seebeck coefficient.", "The values without an axis are for grains of all orientations side by side.", "While one sign of carrier conducts, the coefficient depends on how the relaxation time changes with energy, and not on its length. The second set of values has scattering in proportion to the density of states, which in doped crystals missed measurements by more, nearly always falling short, and sometimes had the wrong sign.", "Doping only moves the Fermi level in the static crystal's bands, which is crude at 10²¹ per cm³. Phonon drag and polarons are left out, and whether the crystal can be so doped or so heated isn't calculated.", "The remaining notes are on the crystal's structure and ground state.", "The gap in r²SCAN is typically 20 to 30% too narrow, by our tests."], "caution": "Some of these results are doubtful; see the notes after them.", "structure": {"cell": {"a": 3.354, "b": 4.139, "c": 10.55}, "sites": [["Sr", "2a", 0, 0, 0], ["Mg", "4i", 0, 0, 0.3104], ["O", "2c", 0.5, 0.5, 0], ["O", "4j", 0.5, 0, 0.2014]], "relaxed_in": "r²SCAN", "starting_structure": "a calculated one from the Open Quantum Materials Database"}, "values": {"net_doping_per_cm3": [1e+18, 1e+19, 1e+20, 1e+21], "seebeck_coefficient_microvolt_per_K": {"300 K": [-385, -196, -61, null], "600 K": [-479, -285, -122, -51], "900 K": [-546, -350, -177, -75]}, "seebeck_coefficient_with_scattering_by_density_of_states_microvolt_per_K": {"300 K": [-333, -152, -32, null], "600 K": [-421, -228, -62, -28], "900 K": [-472, -276, -96, -30]}, "seebeck_coefficient_by_axis_microvolt_per_K": {"a": {"300 K": [-386, -198, -64, null], "600 K": [-485, -291, -132, -60], "900 K": [-559, -364, -193, -85]}, "b": {"300 K": [-385, -197, -63, null], "600 K": [-482, -288, -126, -55], "900 K": [-551, -356, -183, -80]}, "c": {"300 K": [-382, -193, -55, null], "600 K": [-468, -273, -102, 12], "900 K": [-518, -322, -138, 1]}}, "conductivity_over_relaxation_time_1e18_per_ohm_m_s": {"300 K": [0.064, 0.64, 5.8, null], "600 K": [0.061, 0.6, 5.5, 37], "900 K": [0.056, 0.55, 5.2, 37]}, "conductivity_over_relaxation_time_by_axis_1e18_per_ohm_m_s": {"a": {"300 K": [0.078, 0.78, 7.4, null], "600 K": [0.076, 0.75, 7.2, 63], "900 K": [0.073, 0.73, 7.0, 62]}, "b": {"300 K": [0.056, 0.56, 5.2, null], "600 K": [0.054, 0.53, 5.0, 37], "900 K": [0.05, 0.5, 4.7, 37]}, "c": {"300 K": [0.058, 0.57, 4.9, null], "600 K": [0.052, 0.52, 4.4, 11], "900 K": [0.044, 0.44, 3.7, 11]}}, "fermi_level_above_the_conduction_band_bottom_eV": {"300 K": [-0.05, 0.02, 0.17, null], "600 K": [-0.16, -0.03, 0.15, 0.5], "900 K": [-0.29, -0.11, 0.11, 0.48]}, "conductivity_mass_in_electron_masses": {"300 K": [0.44, 0.44, 0.49, null], "600 K": [0.47, 0.47, 0.51, 0.76], "900 K": [0.5, 0.51, 0.55, 0.77]}, "seebeck_mass_in_electron_masses": {"300 K": [0.43, 0.43, 0.45, null], "600 K": [0.45, 0.45, 0.5, 0.86], "900 K": [0.5, 0.51, 0.56, 0.86]}, "highest_power_factor_over_relaxation_time_1e10_W_per_m_K2_s": {"300 K": 3.4, "600 K": 11, "900 K": 22}, "doping_at_that_power_factor_per_cm3": {"300 K": 5e+20, "600 K": 5e+20, "900 K": 6e+20}, "seebeck_coefficient_at_that_power_factor_microvolt_per_K": {"300 K": -39, "600 K": -70, "900 K": -96}, "with_a_coefficient_of_at_least_100_microvolt_per_K": {"highest_power_factor_over_relaxation_time_1e10_W_per_m_K2_s": {"300 K": 2.7, "600 K": 8.8, "900 K": 22}, "doping_at_that_power_factor_per_cm3": {"300 K": 3e+19, "600 K": 2e+20, "900 K": 5e+20}, "seebeck_coefficient_at_that_power_factor_microvolt_per_K": {"300 K": -131, "600 K": -101, "900 K": -100}}, "gap_of_these_bands_eV": 4.09}, "ground_state": {"method": "r²SCAN", "program": "dft", "energy_above_hull_meV_per_atom": 70, "magnetic_order": "none"}, "notes_on_the_results": {"notes": ["The bands have a gap of 4.09 eV, against a gap of 4.09 eV without spin–orbit coupling.", "Within 0.3 eV of their bottom, the conduction bands have minima at Γ (one valley) and at the zone-boundary point k = (0, 0, 1) (one valley, 0.29 eV higher). Here k is in the reciprocal axes of the conventional cell. Valleys with a barrier of under 15 meV between them count as one.", "A null Seebeck coefficient at one doping is where the Fermi level would lie over 0.5 eV beyond the gap, which wasn't calculated.", "The highest power factor is sought among the dopings of 10¹⁷ to 10²¹ per cm³ that give the coefficient the carriers' own sign, and leave the Fermi level within 0.5 eV of the gap. At 300, 600 and 900 K its coefficient is under 100 μV/K in size, so the carriers' own conduction of heat would leave a poor thermoelectric.", "The remaining notes are on the crystal's structure and ground state.", "The crystal's relaxation began in space group Pmmn with 12 atoms in the primitive cell, and ended within 0.03 Å of the higher symmetry of space group Immm."]}, "run_times": {"this_property": ["r²SCAN+SOC single point with band energies, 2 runs (6 atoms, 144 k-points): 7 s (bands at 96 k-points) and 8 s (bands at 98 k-points) on 16 vCPUs (AMD EPYC).", "r²SCAN+SOC single point with band energies (6 atoms, 144 k-points, bands at 31 k-points): 10 s on 4 vCPUs (AMD EPYC).", "BoltzTraP2, band interpolation and Boltzmann transport (6 atoms, 6 bands, 197 irreducible k-points): 6 s on 4 vCPUs (AMD EPYC).", "BoltzTraP2, band interpolation and search for valleys (6 atoms, 6 bands, 197 irreducible k-points): 4 s on 4 vCPUs (AMD EPYC).", "Together these used 5.3 vCPU-minutes."]}}